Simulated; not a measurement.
{"formula": "ScHfN", "space_group": "P3m1", "property": "electric field gradients and quadrupole couplings", "method": {"name": "r²SCAN", "program": "dft", "known_error": "In our tests on 74 crystals, none a known magnet or with a U, 83 quadrupole couplings lay typically 10% from the measured ones, but small ones can be far off, and in four salts with nearly degenerate d orbitals Fe's Mössbauer splittings were mostly 1.6 to 3 times too large."}, "notes": ["The gradients are for atoms at rest. Vzz is the tensor's principal value of largest size. A coupling is the size of eQVzz/h, for the isotope's tabulated quadrupole moment Q (Stone, IAEA, INDC(NDS)-0833, 2021).", "Spin–orbit coupling is left out, which can move the gradients at and beside Hf. In our tests it moved some heavy elements' by next to nothing, and Bi's in Bi₂Se₃ by over half.", "The gradients are those of the magnetic state, whose order, uneven filling of the orbitals or slight distortion can give a site a gradient or an asymmetry that the structure's symmetry forbids. Where it makes a site's atoms differ, the largest is given. An NQR line leaves out the hyperfine field of that order, which would split it.", "The remaining notes are on the crystal's structure and ground state.", "r²SCAN can give a metal moments that are too large, or that the real one lacks, and can choose the wrong order."], "caution": "Some of these results are doubtful; see the notes after them.", "values": {"sites": {"Sc": {"Vzz_1e21_V_per_m2": -1.58, "asymmetry": 0.0, "Vzz_axis": "along c", "isotope": "45Sc", "quadrupole_coupling_size_MHz": 8.43, "highest_NQR_line_MHz": 1.81}, "Hf": {"Vzz_1e21_V_per_m2": 9.48, "asymmetry": 0.0, "isotope": "177Hf", "quadrupole_coupling_size_MHz": 772, "highest_NQR_line_MHz": 165}, "N": {"Vzz_1e21_V_per_m2": -0.13, "asymmetry": 0.0, "isotope": "14N", "quadrupole_coupling_size_MHz": 0.065, "highest_NQR_line_MHz": 0.049}}}, "structure": {"cell": {"a": 3.215, "c": 5.27}, "sites": [["Sc", "1a", 0, 0, 0], ["Hf", "1b", "1/3", "2/3", 0.471], ["N", "1c", "2/3", "1/3", 0.235]], "relaxed_in": "r²SCAN", "starting_structure": "a calculated one from the Alexandria database"}, "ground_state": {"method": "r²SCAN", "program": "dft", "energy_above_hull_meV_per_atom": 109, "magnetic_order": "ferromagnetic", "kind_of_order_is_decided_in_this_method": false}, "notes_on_the_results": {"notes": ["At Hf and N, a coarser mesh of k-points may change the gradient by up to a quarter, or by 0.04 × 10²¹ V/m² where it is small.", "The remaining notes are on the crystal's structure and ground state.", "The magnetic order is undecided, since a rougher run with opposed spins, which are slight within the atomic spheres, ended near or below parallel spins and wasn't followed up."]}, "run_times": {"this_property": ["r²SCAN single point with electric field gradients, 2 runs (3 atoms, spin-polarised): 50 s (10,000 k-points) and 1.7 min (25,200 k-points) on 16 vCPUs (AMD EPYC)."]}}